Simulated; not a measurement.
{"formula": "BaAl2O4", "space_group": "P6_322", "property": "spin–orbit splittings at the band edges", "method": {"name": "r²SCAN with spin–orbit coupling", "program": "dft", "known_error": "In our tests on 11 semiconductors with no atom heavier than tellurium, r²SCAN's split-off energies were typically 5% under the measured ones (in Carrier and Wei, arXiv:cond-mat/0403409), while its gaps are usually too narrow, and its spin splittings have had only one test against measurement (Sakano et al., arXiv:1205.3005)."}, "notes": ["The bands, and so the gap, were made self-consistent with spin–orbit coupling, with no atom moved.", "Coordinates of k are in the reciprocal axes of the conventional cell.", "The remaining notes are on the crystal's structure and ground state.", "The gap in r²SCAN is typically 20 to 30% too narrow, by our tests."], "values": {"r²SCAN_gap_without_the_coupling_eV": 4.54, "r²SCAN_gap_with_the_coupling_eV": 4.54, "valence_top_at": "near k = (0.33, 0.32, 0)", "conduction_bottom_at": "Γ", "valence_spin_splitting_meV": 0, "conduction_spin_splitting_meV": 0, "conduction_spin_splitting_coefficient_α_eV_Å": "under 0.05"}, "measured": ["Measured on BaAl2O4 (P63): band gap 5.8 eV (approximate).", "Measured on BaAl2O4 (P63): optical gap 6.5 eV (roughly, at 10 K, by ultraviolet excitation spectroscopy, on a powder)."], "structure": {"cell": {"a": 5.203, "c": 8.894}, "sites": [["Ba", "2b", 0, 0, 0.25], ["Al", "4f", "1/3", "2/3", 0.0541], ["O", "2c", "1/3", "2/3", 0.25], ["O", "6g", 0.6463, 0, 0]], "relaxed_in": "r²SCAN", "starting_structure": "a calculated one from the Materials Project"}, "ground_state": {"method": "r²SCAN", "program": "dft", "energy_above_hull_meV_per_atom": 0, "magnetic_order": "none"}, "notes_on_the_results": {"notes": ["Without the coupling, neither edge is a threefold level that lies clear of the other bands, so no split-off energy is given.", "Spins at the valence edge: the band's two branches lie within 1 meV of each other. The edge is a valley away from the k-points at which time reversal makes them meet, so it has no Rashba coefficient.", "Spins at the conduction edge: the band's two branches lie within 1 meV of each other. Near Γ they have no splitting that is linear in k, or one with a coefficient under 0.05 eV Å."]}, "run_times": {"this_property": ["r²SCAN+SOC single point with band energies (14 atoms, 75 k-points, with a search for the band edges): 42 s on 16 vCPUs (AMD EPYC)."]}}